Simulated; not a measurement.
{"formula": "CuZn3InS5", "space_group": "P1", "property": "surface energy and band edges", "of": {"face": "(0 1 -2)", "terminations": ["CuS, with InS at 0.59 Å beneath it as cut", "Cu, with S at 0.10 Å beneath it as cut"]}, "method": {"name": "r²SCAN on a slab, with HSE06 for the band edges that are marked so", "program": "dft", "known_error": "We haven't tested such a face's values against measurement."}, "notes": ["The surface stress is rough: in our test on one face of a metal, it went from 0.8 to 1.9 N/m with the mesh and the thickness.", "The cut breaks 4.6 Zn–S (2.33 to 2.39 Å), 2.3 Cu–S (2.31 to 2.32 Å) and 2.3 In–S (2.47 Å) bonds per nm², for the two new faces together.", "The slab's two sides differ, so its energy and stress are their means, and any pair of numbers is in the order of the terminations.", "The slab is bare and stoichiometric. A learned potential (PET-OMat) chose its cut and starting positions, from which r²SCAN relaxed it, with its middle held. A reconstruction may have been missed.", "The remaining notes are on the crystal's structure and ground state.", "r²SCAN puts Cu's and Ag's filled d levels too high, so such a compound's gap is typically 0.6 to 1.1 eV too narrow, and can close."], "caution": "Some of these results are doubtful; see the notes after them.", "structure": {"cell": {"a": 6.321, "b": 6.658, "c": 10.172, "alpha": 109.11, "beta": 90.02, "gamma": 89.97}, "sites": [["Cu", "1a", 0, 0, 0], ["Cu", "1a", 0.4993, 0.8712, 0.3973], ["Zn", "1a", 0.0033, 0.2028, 0.4015], ["Zn", "1a", 0.4972, 0.265, 0.2067], ["Zn", "1a", 0.496, 0.4629, 0.5892], ["Zn", "1a", 0.4987, 0.6697, 0.0017], ["Zn", "1a", 0.9903, 0.4022, 0.7944], ["Zn", "1a", 0.9972, 0.7995, 0.598], ["In", "1a", 0.499, 0.0616, 0.7994], ["In", "1a", 0.9978, 0.5984, 0.1997], ["S", "1a", 0.3627, 0.9988, 0.0099], ["S", "1a", 0.3657, 0.4143, 0.7971], ["S", "1a", 0.3674, 0.7907, 0.5868], ["S", "1a", 0.3694, 0.1957, 0.3999], ["S", "1a", 0.3907, 0.6001, 0.2006], ["S", "1a", 0.8624, 0.88, 0.4077], ["S", "1a", 0.8675, 0.2478, 0.1984], ["S", "1a", 0.8677, 0.6714, 0.9895], ["S", "1a", 0.8672, 0.4698, 0.5974], ["S", "1a", 0.8913, 0.0678, 0.8014]], "relaxed_in": "r²SCAN", "starting_structure": "a calculated one from the Materials Project", "slab": {"atoms": 100, "thickness_A": 23.1, "surface_cell": {"a": 6.32, "b": 13.86, "gamma": 90.0}}}, "values": {"mean_surface_energy_J_per_m2": 0.56, "ionisation_energy_eV": null, "electron_affinity_eV": null, "mean_tensile_surface_stress_averaged_over_directions_N_per_m": 0.0, "outer_atoms_move_out_from_slab_middle_A": [{"S": 0.06, "Cu": -0.6}, {"Cu": -0.58}]}, "ground_state": {"method": "r²SCAN", "program": "dft", "energy_above_hull_meV_per_atom": 11, "magnetic_order": "none"}, "notes_on_the_results": {"notes": ["Once relaxed, the slab seems to have an electric field inside, which tilts its levels from one face to the other. So its levels are unreliable, and aren't given as values.", "The slab has no gap, because its faces have states of their own or charge passes between them. Moments or a larger reconstruction could open a gap and lower the energy.", "Another cut of this face, which the learned potential puts about as low or lower, wasn't calculated to the end or failed a check."]}, "run_times": {"this_property": ["The learned potential PET-OMat, first guess at the structure, which DFT may not use (20 atoms): 6 s on 4 vCPUs (AMD EPYC).", "The learned potential PET-OMat, screening and relaxations of candidate slabs, 6 runs (at most 128 atoms): from 62 s (1 face) to 9.1 min (19 faces) on 16 vCPUs (AMD EPYC), summing to 19 min.", "r²SCAN single point, 32 runs: from 17 s (20 atoms, 48 k-points) to 15 min (100 atoms, 36 k-points, cell with vacuum) on 16 vCPUs (Intel Xeon), summing to 1.8 h.", "r²SCAN single point, 2 runs (20 atoms, 32 k-points): 30 to 31 s each on 4 vCPUs (Intel Xeon 6975P-C).", "r²SCAN single point (20 atoms, 120 k-points): 34 s on 16 vCPUs (Intel Xeon).", "r²SCAN relaxation in a fixed cell, 5 runs (cell with vacuum): from 47 s (80 atoms, 3 k-points, 4 steps) to 5.0 min (100 atoms, 18 k-points, 4 steps) on 16 vCPUs (Intel Xeon), summing to 13 min.", "HSE06 single point (20 atoms, 36 k-points): 39 s on 32 vCPUs (AMD EPYC).", "r²SCAN single point with band energies, 2 runs: 13 s (20 atoms, 36 k-points, bands at 1 k-point) and 5.5 min (120 atoms, 8 k-points, bands at 11 k-points, cell with vacuum) on 16 vCPUs (Intel Xeon).", "r²SCAN single point with band energies (20 atoms, 24 k-points, bands at 1 k-point): 32 s on 4 vCPUs (Intel Xeon).", "HSE06 single point, 2 runs (cell with vacuum): 3.2 min (80 atoms, 2 k-points) and 15 min (60 atoms, 8 k-points) on 16 vCPUs (Intel Xeon).", "Together these used 44 vCPU-hours.", "These runs were for 11 cuts of its faces together."]}}